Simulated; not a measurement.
{"formula": "Ag3SbS3", "space_group": "R3c", "property": "phonon spectrum", "method": {"name": "harmonic phonons by finite displacements in r²SCAN", "program": "Our DFT code for the forces and phonopy 4.13 for the interpolation, with our own scripts for the force constants and sums", "known_error": "In our tests of r²SCAN, 11 of 136 crystals with a measured structure had an imaginary mode, and in 7 crystals whose lowest mode was at 20i to 73i cm⁻¹, VASP's lay within 9 cm⁻¹ of it."}, "notes": ["The LO–TO splitting is from Born charges and ε∞ found by perturbation theory in our DFT code with r²SCAN.", "The zone's boundary is listed only where a wave doubles the cell.", "A negative frequency is an imaginary one.", "Wavevectors q are in the reciprocal axes of the conventional cell. After ≡ comes the shortest equivalent one.", "The values leave out spin–orbit coupling.", "The remaining notes are on the crystal's structure and ground state.", "A real form can lie above another if it is made at high pressure or temperature. DFT can also misrank two forms, as r²SCAN puts rutile above anatase, and hcp Co above bcc.", "r²SCAN puts Cu's and Ag's filled d levels too high, so such a compound's gap is typically 0.6 to 1.1 eV too narrow, and can close."], "caution": "Some of these results are doubtful; see the notes after them.", "values": {"has_imaginary_modes": true, "most_imaginary_frequency_cm-1": -13, "most_imaginary_at": "q = (1/3, 1/3, 0)", "highest_frequency_cm-1": 335, "optical_frequencies_at_gamma_cm-1": [15, 15, 18, 31, 33, 33, 38, 38, 43, 45, 45, 45, 54, 62, 62, 88, 88, 103, 103, 115, 124, 188, 229, 229, 233, 233, 235, 243, 243, 266, 268, 269, 269, 299, 299, 316, 316, 319, 335], "frequencies_at_zone_boundary_cm-1": {"q = (0, 1/2, 1) ≡ (1/2, 1/2, 0)": [4, 19, 20, 25, 29, 29, 32, 32, 36, 39, 41, 44, 47, 48, 55, 59, 64, 67, 85, 88, 92, 101, 108, 112, 207, 214, 225, 225, 236, 238, 254, 256, 259, 264, 269, 272, 300, 301, 311, 314, 330, 331], "q = (1/2, 0, 1/2)": [10, 10, 23, 23, 27, 27, 31, 31, 36, 36, 38, 38, 47, 47, 53, 53, 63, 63, 88, 88, 102, 102, 113, 113, 213, 213, 220, 220, 239, 239, 251, 251, 264, 264, 272, 272, 301, 301, 313, 313, 332, 332], "q = (0, 0, 3/2) ≡ (0, 1, 1/2)": [20, 20, 20, 20, 24, 24, 39, 39, 39, 39, 42, 42, 54, 54, 54, 54, 72, 72, 93, 93, 95, 95, 95, 95, 215, 215, 215, 215, 244, 244, 261, 261, 262, 262, 262, 262, 306, 306, 306, 306, 330, 330]}, "dispersion_cm-1": {"(ζ, 0, 0)": {"ζ = 0": [0, 0, 0, 15, 18, 19, 31, 33, 33, 38, 39, 43, 45, 45, 47, 54, 62, 62, 88, 89, 103, 104, 115, 124, 188, 229, 229, 233, 234, 235, 243, 256, 266, 268, 269, 269, 299, 309, 316, 319, 325, 335], "ζ = 5/8*": [-15, 16, 23, 24, 28, 29, 30, 34, 36, 36, 40, 43, 49, 50, 53, 56, 62, 64, 88, 89, 98, 99, 110, 112, 210, 211, 224, 228, 235, 236, 251, 260, 262, 263, 265, 274, 301, 304, 311, 314, 330, 332], "ζ = 3/4*": [-11, 16, 22, 25, 29, 29, 31, 34, 36, 37, 39, 43, 49, 50, 56, 57, 62, 66, 86, 87, 99, 100, 109, 109, 210, 211, 224, 227, 232, 236, 251, 257, 264, 264, 266, 273, 301, 303, 311, 314, 330, 331], "ζ = 3/2": [4, 19, 20, 25, 29, 29, 32, 32, 36, 39, 41, 44, 47, 48, 55, 59, 64, 67, 85, 88, 92, 101, 108, 112, 207, 214, 225, 225, 236, 238, 254, 256, 259, 264, 269, 272, 300, 301, 311, 314, 330, 331]}, "(ζ, ζ, 0)": {"ζ = 0": [0, 0, 0, 15, 18, 19, 31, 33, 33, 38, 39, 43, 45, 45, 47, 54, 62, 62, 88, 89, 103, 104, 115, 124, 188, 229, 229, 233, 234, 235, 243, 256, 266, 268, 269, 269, 299, 309, 316, 319, 325, 335], "ζ = 1/3": [-13, 15, 22, 25, 28, 31, 31, 32, 35, 38, 39, 44, 46, 50, 54, 56, 60, 64, 90, 92, 92, 101, 109, 115, 206, 214, 221, 227, 237, 240, 251, 256, 261, 263, 268, 274, 300, 304, 311, 315, 330, 332], "ζ = 1/2": [4, 19, 20, 25, 29, 29, 32, 32, 36, 39, 41, 44, 47, 48, 55, 59, 64, 67, 85, 88, 92, 101, 108, 112, 207, 214, 225, 225, 236, 238, 254, 256, 259, 264, 269, 272, 300, 301, 311, 314, 330, 331]}, "(0, 0, ζ)": {"ζ = 0": [0, 0, 0, 15, 15, 18, 33, 33, 33, 38, 38, 43, 45, 45, 48, 54, 62, 62, 88, 88, 103, 103, 115, 124, 188, 229, 229, 233, 233, 235, 243, 243, 266, 269, 269, 276, 299, 299, 316, 316, 330, 335], "ζ = 3/4*": [14, 14, 15, 29, 29, 30, 33, 33, 36, 36, 39, 41, 49, 49, 54, 58, 58, 60, 83, 83, 104, 108, 108, 111, 213, 213, 215, 231, 231, 236, 249, 249, 268, 269, 269, 272, 300, 300, 315, 315, 330, 331], "ζ = 3/2": [20, 20, 20, 20, 24, 24, 39, 39, 39, 39, 42, 42, 54, 54, 54, 54, 72, 72, 93, 93, 95, 95, 95, 95, 215, 215, 215, 215, 244, 244, 261, 261, 262, 262, 262, 262, 306, 306, 306, 306, 330, 330]}}, "density_of_states": {"bin_width_cm-1": 20, "percent_of_modes": [5, 19, 13, 4, 7, 7, 0, 0, 0, 0, 5, 7, 7, 9, 1, 9, 5], "percent_imaginary": 1.4}, "mean_frequency_cm-1": null, "zero_point_energy_meV_per_atom": null, "vibrational_entropy_J_per_K_mol_atoms": null, "isochoric_heat_capacity_J_per_K_mol_atoms": null}, "structure": {"cell": {"a": 10.931, "c": 9.261}, "sites": [["Ag", "18b", 0.0415, 0.4139, 0], ["Sb", "6a", 0, 0, 0.1333], ["S", "18b", 0.2135, 0.441, 0.6656]], "relaxed_in": "r²SCAN", "starting_structure": "a measured one from the Crystallography Open Database"}, "measured": ["The measured highest infrared-active phonon that isn't an LO mode is 322 cm⁻¹, seen as a shoulder, at liquid-nitrogen temperature, by infrared spectroscopy, on a powder in a CsI pellet (Soptrajanov et al., Neues Jahrbuch für Mineralogie, Abhandlungen, 1993).", "A measured frequency includes anharmonicity, which a harmonic one leaves out, and a mode that the measurement doesn't see can lie higher."], "ground_state": {"method": "r²SCAN", "program": "our DFT code", "energy_above_hull_meV_per_atom": 9, "magnetic_order": "none"}, "notes_on_the_results": {"notes": ["The force constants are from frozen waves at 4 distinct wavevectors, on a superlattice that is at least 14 Å across. One more wave was calculated, where the interpolation was imaginary.", "There are imaginary modes at 1 of the 5 wavevectors that were calculated. The lowest calculated mode is 13i cm⁻¹ at q = (1/3, 1/3, 0). It has 85% of its kinetic energy on Ag. Ag moves furthest. So the crystal would probably distort at 0 K, unless zero-point motion prevents it. Heat can make such a structure stable, which harmonic phonons can't show.", "The optical frequencies at Γ are without the shift of the longitudinal modes, which takes none above the highest.", "The sums over the modes don't count as values, since they need every mode to be real. With every imaginary mode, which is 1.4% of all, taken as a real one of the same size, the sums over the zone give a mean frequency of 145 cm⁻¹, a zero-point energy of 26.9 meV per atom, and at 298 K an entropy of 45.4 and a heat capacity of 23.5 J/(K·mol of atoms). The lowest gap in the spectrum runs from 73 to 80 cm⁻¹.", "The dispersion's lines are in the reciprocal axes of the conventional cell, and run from Γ up to the wave that doubles the primitive cell. A point with * is interpolated, which is least sure for the lowest branches, and can make a real mode imaginary. At ζ = 0 the longitudinal modes have their shift for that direction. A mode with * that lies below the lowest calculated one may be the interpolation's own error. Here the interpolation may well make the lowest modes too soft.", "The remaining notes are on the crystal's structure and ground state.", "Its cell's c ends 6% longer than in the measured structure from which it began, which is beyond the usual error.", "The crystal lies 9 meV per atom above another structure of this formula, a measured one (COD 9009268) in space group P2_1/c."]}, "run_times": {"this_property": ["Our DFT code, r²SCAN single point, 2 runs (14 atoms): 36 s (128 k-points) and 52 s (120 k-points) on 4 vCPUs (AMD EPYC).", "Our DFT code, r²SCAN single point, 106 runs: from 17 s (14 atoms, 128 k-points) to 2.3 min (42 atoms, 40 k-points) on 16 vCPUs (AMD EPYC), summing to 2.1 h.", "Our DFT code, r²SCAN DFPT permittivity and Born charges with their ground state (14 atoms, 54 k-points, further k-points of its own for the field's response): 35 s on 16 vCPUs (AMD EPYC).", "phonopy, phonon spectrum and thermal properties from given force constants (14 atoms): 3 s on 4 vCPUs (Intel Xeon).", "phonopy, phonon density of states from given force constants (14 atoms): 1 s on 4 vCPUs (Intel Xeon).", "phonopy, phonon dispersion from given force constants (14 atoms): 2 s on 4 vCPUs (Intel Xeon).", "Together these used 33 vCPU-hours."]}}